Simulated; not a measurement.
{"formula": "YCuSe2", "space_group": "P3m1", "property": "spin–orbit splittings at the band edges", "method": {"name": "r²SCAN with spin–orbit coupling", "program": "dft", "known_error": "In our tests on 11 semiconductors with no atom heavier than tellurium, r²SCAN's split-off energies were typically 5% under the measured ones (in Carrier and Wei, arXiv:cond-mat/0403409), while its gaps are usually too narrow, and its spin splittings have had only one test against measurement (Sakano et al., arXiv:1205.3005)."}, "notes": ["The bands, and so the gap, were made self-consistent with spin–orbit coupling, with no atom moved.", "The remaining notes are on the crystal's structure and ground state.", "r²SCAN puts Cu's and Ag's filled d levels too high, so such a compound's gap is typically 0.6 to 1.1 eV too narrow, and can close."], "caution": "The crystal's structure or ground state is in some doubt; see the notes after the results.", "structure": {"cell": {"a": 4.08, "c": 6.404}, "sites": [["Y", "1a", 0, 0, 0], ["Cu", "1b", "1/3", "2/3", 0.3844], ["Se", "1b", "1/3", "2/3", 0.7628], ["Se", "1c", "2/3", "1/3", 0.2737]], "relaxed_in": "r²SCAN", "starting_structure": "a calculated one from the Materials Project"}, "values": {"r²SCAN_gap_without_the_coupling_eV": 1.36, "r²SCAN_gap_with_the_coupling_eV": 1.3, "valence_top_at": "Γ", "conduction_bottom_at": "L", "valence_split_off_energy_eV": 0.19, "valence_spin_splitting_meV": 0, "valence_spin_splitting_coefficient_α_eV_Å": 0.08, "conduction_spin_splitting_meV": 0, "conduction_spin_splitting_coefficient_α_eV_Å": "under 0.05"}, "ground_state": {"method": "r²SCAN", "program": "dft", "energy_above_hull_meV_per_atom": 12, "magnetic_order": "none"}, "notes_on_the_results": {"notes": ["Without the coupling, the valence edge at Γ has three levels within 107 meV. With it, the second pair of levels there lies 34 meV lower than the first, and the third 230 meV lower. That fits one threefold level which the crystal field has split, with a split-off energy of 188 meV, though the levels' orbitals weren't examined.", "Without the coupling, the conduction edge isn't a threefold level that lies clear of the other bands, so it gets no split-off energy.", "Spins at the valence edge: the band's two branches lie within 1 meV of each other. Near Γ they part by 2αk, with a linear coefficient α of 0.08 eV Å along [0 0 1] and next to nothing across it. The two branches carry next to no spin.", "Spins at the conduction edge: the band's two branches lie within 1 meV of each other. Near L they have no splitting that is linear in k, or one with a coefficient under 0.05 eV Å. The fit gives about 0.048, which is too small to be resolved here.", "The remaining notes are on the crystal's structure and ground state.", "Another structure of this formula, one built by analogy with a form of CuScSe₂, in space group C2/m, lies 9 meV per atom below the crystal."]}, "run_times": {"this_property": ["r²SCAN+SOC single point with band energies (4 atoms, 144 k-points, with a search for the band edges over many further k-points): 9 s on 16 vCPUs (AMD EPYC)."]}}